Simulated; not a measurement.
{"fragment": "Mo(N(CH3)2)4", "formula": "MoC8H24N4", "covered_by": "C*, 16 in the cell, or 9.1 a nm²", "face": "Mo(110)", "about": "Part of a network of reactions for the thermal atomic layer deposition of Mo on itself. The slab was cut from the crystal at rev-vdW-DF2's lattice (a = 3.149 Å), and is 6.7 Å thick, with its lowest 50% of atoms held. In rev-vdW-DF2's tests of this slab with Cl, CO and an adatom, a finer k-mesh than the energies' moved an energy of adsorption by up to 0.03 eV (1.5%), a wider cell (where the site was the same) by 0.02 eV (0.8%), and more held layers by 0.02 eV (0.9%), where the percentages are of those energies' mean size. ", "method": "Plane-wave PAW DFT in our DFT code. rev-vdW-DF2 made the structures and vibrations, from starts that learned potentials proposed, and r²SCAN+rVV10, optB88-vdW and RPBE are single points on those structures. optB88-vdW is close kin to rev-vdW-DF2, so their agreement shows little. RPBE has no dispersion, so it binds large fragments too weakly, to the slab and to each other. A star marks what is adsorbed. Energies are electronic, with no zero-point energy unless they say so. PET-MAD ran with D3 dispersion. The slab is Mo100, with its lowest 50 atoms held, in a cell of 1.75 nm² by 27.5 Å, with a dipole correction. Its k-mesh is 2×2 shifted for structures and 3×3 for energies, which are extrapolated from a Gaussian smearing of 0.2 eV. Each energy had a search for lower electronic states. rev-vdW-DF2's also tested for a magnet, and the other methods have spin only where it found one. In a bond or a structure the slab's atoms are marked (s) and the layer's (l), and z is from the slab's highest atom under the layer alone. Atoms count as bonded within 1.22 times the sum of their covalent radii plus 0.1 Å, and hollows of different stacking aren't told apart. Wavenumbers are with the slab held still, so by the reduced mass the stretch of a bond to one of its atoms is too low, by up to about half where that atom is much the lighter. The layer is held still too, so the stretch of a heavy atom's bond to one of its light atoms can be several times too low. The layer's copies are spectators, and whatever the equation names is added to them. Every structure has that same count, which stay whole on the slab but are arranged anew, and its energy is taken against the layer alone, as its own search arranged it, which needn't be the lowest way. What is added can squeeze the spectators into the rest of a small cell, which can cost more than on a wide face at this coverage. Only a metal atom that is added, bare or in a complex, may bond to spectators, and not if one of its ligands is their like. Any other bond to one counts as another species, and so as another step. Whether such a layer would form, or last at a process's temperature, isn't tested here.", "the_layer_alone_in_rev-vdW-DF2": {"copies_by_their_bonds": {"C to 5 Mo": 7, "C to 4 Mo": 4, "C to 3 Mo": 3, "C to 7 Mo": 1, "C to 6 Mo": 1}, "copies_under_a_slab_atom": 5, "it_rebuilds_the_face": "It moves atoms of the slab by up to about 1.6 Å."}, "known_errors": ["Against 9 binding energies of H, O and small molecules on Ru, Rh and Ir, derived from measurements, the mean absolute error was 0.33 eV (29% of the mean size) in rev-vdW-DF2, 0.49 (43%) in r²SCAN+rVV10, 0.33 (29%) in optB88-vdW and 0.29 (25%) in RPBE. In rev-vdW-DF2, all of them were too strong. RPBE's error is mostly that of NH₃ and two alkanes, which it binds too weakly or not at all. In rev-vdW-DF2, 7 differences between them of over 0.2 eV (0.61 on average) were 25% off, and 100% had the right sign. So rev-vdW-DF2 missed our pass mark (0.2 eV and 25%, with differences under 50% off and 85% right in sign). Trends between faces are barely tested. No measured case had a halogen, a precursor or a large ligand, or was on Mo or a compound.", "In all 26 whole reactions that were checked against tabulated enthalpies (of metal halides, carbonyls and RuO₄), all four methods put the way from the gaseous precursor to the film too far uphill, by a mean 1.6 to 1.9 eV a molecule (47% to 57% of the mean size). Their spread doesn't show this error, and how it's shared among the steps is unknown.", "That check is of clean faces. Among spectators only two values were checked, water's binding among O on Ru and CO's barrier to burning among O on Rh (with 0.44 of a layer, against the measured 0.5), and the mean absolute error was 0.18 eV (20% of the mean size) in rev-vdW-DF2, 0.33 (37%) in r²SCAN+rVV10, 0.18 (21%) in optB88-vdW and 0.27 (30%) in RPBE. These are too few for a pass.", "A lower arrangement may exist. A fragment that is no step's reactant has seldom had such a start.", "Of 161 random states and tops on covered faces, a search twice as long from another seed found one lower by over 0.1 eV for 29 (18%), by 1.12 eV at most, and only a higher one for 25. It found one for 1 of the 2 that had none.", "In 14 random cases with no spin in the narrower cells, VASP's r²SCAN+rVV10 gave the saddles' heights over their two ends within 0.008 eV of this program's on average (1.0% of their mean size), and 0.04 eV at worst."], "search": "The learned potential PET-MAD relaxed 56 starts, and then 32 changes to the lowest. The starts brought the free molecule down onto the layer or into a hole in it, or took its poses from the clean face, so a lower form may lie behind a barrier. Some were set aside, as two spectators came within bonding distance (15 starts); it broke up (3 starts); one of the slab's atoms left its site (2 starts). Another learned potential relaxed the lowest again. DFT relaxed 3 of the proposed structures. The given state is from one that PET-MAD relaxed from a like case's state.", "reaction": "Mo(N(CH3)2)4(g) → Mo(N(CH3)2)4*", "its_energy_eV": {"covered": {"rev-vdW-DF2": -5.27, "r²SCAN+rVV10": -5.58, "optB88-vdW": -5.4, "RPBE": -2.38, "range": "3.20 eV, 69% of their mean size (0.31 eV without RPBE)", "signs": "agree"}}, "entrance": "PET-MAD pressed the molecule through the layer onto the slab and lifted it off in several ways, and DFT relaxed only the highest point of the lowest one or two, with the height of its centre held and springs that keep its bonds from stretching far, which can raise it. A point whose layer then moved by over 0.8 Å is passed over, so the easiest way in may be lower. It lay 3.7 Å from the slab, and at -1.04 eV against the free molecule in rev-vdW-DF2. So no clear barrier over the gas was seen, but the potential may hide one further in.", "in_rev-vdW-DF2": {"bonded": "Mo to 3 Mo; C to 1 Mo; N to 1 Mo (×3)", "bonds_to_the_slab_Å": {"Mo1–Mo(s)": [2.69, 2.78, 3.06], "C2–Mo(s)": [2.68], "N6–Mo(s)": [2.11], "N15–Mo(s)": [2.18], "N24–Mo(s)": [2.08]}, "own_bonds_Å": {"Mo1–N6": 2.15, "C2–N6": 1.47, "N6–C7": 1.48, "Mo1–N15": 2.1, "C11–N15": 1.48, "N15–C16": 1.48, "Mo1–N24": 2.13, "C20–N24": 1.48, "N24–C25": 1.48, "Mo1–N33": 2.05, "C29–N33": 1.46, "N33–C34": 1.45}, "bader_charge_e": -0.47, "bader_charges_e": {"Mo1": 1.3, "C2": 0.24, "N6": -1.08, "C7": 0.29, "C11": 0.28, "N15": -1.09, "C16": 0.26, "C20": 0.29, "N24": -1.06, "C25": 0.28, "C29": 0.33, "N33": -1.05, "C34": 0.35}, "work_function_eV": {"the_layer_alone": 5.13, "with_it": 3.28}, "wavenumbers_cm-1": "54 59 71 93 103 106 125 140 143 155 162 167 175 195 203 210 218 230 237 246 255 261 276 278 281 304 314 327 335 346 391 409 457 485 504 514 514 521 527 874 879 892 919 988 993 996 1022 1024 1049 1053 1056 1085 1096 1098 1104 1106 1113 1119 1127 1181 1186 1192 1209 1319 1364 1374 1378 1387 1388 1389 1397 1407 1410 1412 1414 1417 1423 1425 1427 1431 1436 1438 1440 1449 1454 1457 1495 2604 2831 2841 2846 2868 2873 2881 2886 2887 2914 2928 2932 2942 2944 2948 2977 2980 2985 2992 2995 3004 3041 3064 3087", "to_the_nearest_spectators_Å": ["H17–C(l) 2.85", "H4–C(l) 2.86", "N24–C(l) 2.94"], "structure_Å": "Mo1 0.00 0.00 2.03; C2 -1.24 2.81 2.36; H3 -2.14 2.24 2.04; H4 -1.24 3.88 1.97; H5 -1.27 2.92 3.45; N6 -0.02 2.14 1.88; C7 1.14 2.85 2.48; H8 1.07 3.93 2.24; H9 2.07 2.48 2.04; H10 1.16 2.72 3.58; C11 -1.35 -2.71 1.75; H12 -2.23 -3.29 1.43; H13 -0.46 -3.15 1.28; H14 -1.26 -2.79 2.85; N15 -1.50 -1.29 1.33; C16 -2.79 -0.81 1.88; H17 -3.62 -1.33 1.37; H18 -2.92 0.26 1.67; H19 -2.86 -1.01 2.97; C20 2.08 -2.17 2.64; H21 3.03 -2.61 2.29; H22 2.04 -2.20 3.74; H23 1.27 -2.79 2.24; N24 1.97 -0.79 2.11; C25 3.15 0.02 2.50; H26 3.06 0.43 3.52; H27 4.06 -0.61 2.43; H28 3.28 0.85 1.79; C29 -1.22 0.50 4.70; H30 -1.99 0.74 3.95; H31 -1.66 -0.24 5.39; H32 -1.03 1.42 5.29; N33 -0.01 -0.02 4.08; C34 0.95 -0.24 5.14; H35 0.58 -0.99 5.87; H36 1.92 -0.60 4.77; H37 1.14 0.69 5.72; Mo(s) -1.05 -0.78 -0.73; Mo(s) 1.69 -0.68 0.06; Mo(s) 0.05 1.69 -0.17; Mo(s) -2.73 3.82 0.37; C(l) -4.96 -1.54 -1.14; C(l) -2.02 5.48 -0.26; C(l) 3.44 -1.86 -0.20"}, "notes": ["So that value says nothing of the layer's effect, and isn't given."], "doubts": ["Some of these results are doubtful; see the notes after them."], "notes_on_the_results": {"doubts": ["Mo(N(CH3)2)4*, with the layer, moves an atom of the slab by about 2.15 Å, so it doesn't simply lie on the face as that was cut.", "On PET-MAD 6 of 56 starts of Mo(N(CH3)2)4* broke up, so it may split where it reaches the slab, as most of those starts put it in a ready hole in the layer. Its state is only the lowest that stayed whole."]}, "run_times": ["a search for a fragment's layers with the learned potential PET-MAD (129 atoms): 6,055 s on 16 vCPUs (AMD EPYC).", "anneals by molecular dynamics, and relaxations with a learned potential, and not DFT (116 atoms): 157 s on one shared H100.", "relaxations with a learned potential, and not DFT, 2 runs (116 to 153 atoms): 1 to 2 s each on one shared H100.", "rev-vdW-DF2 relaxation of a slab in our DFT code, 8 runs (116 to 153 atoms): 138 to 3,352 s each on 16 vCPUs (AMD EPYC, Intel Xeon).", "rev-vdW-DF2 single point on a slab in our DFT code, with a search for lower electronic states, 3 runs (116 atoms): 83 to 2,263 s each on 16 vCPUs (Intel Xeon).", "a search for a fragment's poses with the learned potential PET-MAD (137 atoms): 849 s on 16 vCPUs (AMD EPYC).", "a search for a fragment's poses among spectators with the learned potential PET-MAD (153 atoms): 1,838 s on 16 vCPUs (AMD EPYC).", "a run of our DFT code that needed more memory, 3 runs (116 to 153 atoms): 333 to 622 s each on 16 vCPUs (Intel Xeon).", "rev-vdW-DF2 single point on a slab in our DFT code, with a search for lower electronic states, 4 runs (116 to 153 atoms): 356 to 557 s each on 32 vCPUs (Intel Xeon).", "r²SCAN+rVV10 single point on a slab in our DFT code, with a search for lower electronic states, 3 runs (116 to 153 atoms): 447 to 986 s each on 16 vCPUs (AMD EPYC, AMD EPYC 9755, Intel Xeon).", "optB88-vdW single point on a slab in our DFT code, with a search for lower electronic states, 3 runs (116 to 153 atoms): 121 to 458 s each on 16 vCPUs (AMD EPYC, AMD EPYC 9755, Intel Xeon).", "RPBE single point on a slab in our DFT code, with a search for lower electronic states, 3 runs (116 to 153 atoms): 129 to 241 s each on 16 vCPUs (AMD EPYC, AMD EPYC 9755, Intel Xeon).", "rev-vdW-DF2 force constants of an adsorbate by finite differences in our DFT code, 7 runs (153 atoms): 3,031 to 3,799 s each on 16 vCPUs (AMD EPYC 9755).", "rev-vdW-DF2 relaxation with a molecule's height held in our DFT code, with the learned potential PET-MAD choosing the steps, 2 runs (153 atoms): 1,359 to 1,681 s each on 16 vCPUs (AMD EPYC, Intel Xeon).", "r²SCAN+rVV10 single point on a slab in our DFT code, with a search for lower electronic states (153 atoms): 1,210 s on 32 vCPUs (Intel Xeon).", "optB88-vdW single point on a slab in our DFT code, with a search for lower electronic states (153 atoms): 1,269 s on 32 vCPUs (Intel Xeon).", "RPBE single point on a slab in our DFT code, with a search for lower electronic states (153 atoms): 413 s on 32 vCPUs (Intel Xeon)."]}